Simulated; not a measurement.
{"formula": "Ca2MnZn3Ge4", "space_group": "P-4m2", "property": "orbital make-up of the electronic states", "method": {"name": "r²SCAN, with Löwdin's projections of the states", "program": "our DFT code", "known_error": "In our tests on 61 crystals, our DFT code and VASP agreed within 0.05 eV on a centre and 1 point on a share nine times in ten, but another choice of orbitals often changes a share by 10 to 60% of itself, and typically moves a centre by 0.1 eV, or by 0.3 for an early metal's d and 0.7 for a metal's p."}, "notes": ["Our DFT code projects the states on free atoms' orbitals, made orthogonal by Löwdin's method, and our own script averages over energy, so counts and shares are approximate.", "A shell's centre is the mean energy of the middle 80% of its filled states, over all its element's atoms, and its marks are the means around their 10% and 90% points. Its count includes its share of the bonds, so a formally empty shell has one too.", "In our tests against measurement (in arXiv:1505.05245 and arXiv:2007.11150), r²SCAN put the d states of Zn and Cd 1.6 to 3.2 eV too high.", "Energies are from the Fermi level, and states are counted down to −12 eV, or −17 for Zn 3d, Ge 4s and Ge 4p. A shell may have gaps between its marks, so its centre is a mean and needn't be a level. Weight in a distant band can pull a mark far out, and the centre too.", "Densities of states are of both spins, and are converged to about 5%, except beside narrow peaks and in dips. Those at the Fermi level are averaged over about 0.1 eV, so beside a steep edge they take in its tail.", "The rest of the states lies in shells that aren't named, such as most elements' outer s, or in no orbital, as between the atoms. Most metals' empty p shells aren't projected on, so their neighbours' counts and shares take in part of that weight.", "The empty d shell of Ca is projected on for the shares, and not for the counts.", "The d shell of Ca is wide enough to take in part of the neighbours' states, so its weight at the Fermi level can be too high.", "The remaining notes are on the crystal's structure and ground state.", "r²SCAN can give a metal moments that are too large, or that the real one lacks, and can choose the wrong order."], "structure": {"cell": {"a": 4.229, "c": 10.708}, "sites": [["Ca", "2g", 0, 0.5, 0.2498], ["Mn", "1a", 0, 0, 0], ["Zn", "1b", 0.5, 0.5, 0], ["Zn", "2g", 0, 0.5, 0.6367], ["Ge", "1c", 0.5, 0.5, 0.5], ["Ge", "1d", 0, 0, 0.5], ["Ge", "2g", 0, 0.5, 0.8628]], "relaxed_in": "r²SCAN", "starting_structure": "a calculated one from the Alexandria database"}, "values": {"filled_shells": {"Mn 3d": {"electrons_per_atom": 5.6, "centre_eV": -3.07, "lower_mark_eV": -4.2, "upper_mark_eV": -1.1}, "Zn 3d": {"electrons_per_atom": 9.9, "centre_eV": -7.88, "lower_mark_eV": -8.3, "upper_mark_eV": -7.4}, "Ge 4s": {"electrons_per_atom": 1.7, "centre_eV": -8.71, "lower_mark_eV": -11.1, "upper_mark_eV": -3.5}, "Ge 4p": {"electrons_per_atom": 3.8, "centre_eV": -3.04, "lower_mark_eV": -6.9, "upper_mark_eV": -0.8}}, "states_at_the_fermi_level_per_eV_per_atom": 0.14, "mean_states_per_eV_per_atom_in_ranges_from_the_fermi_level": {"−1.5 to 0 eV": 0.35, "−0.3 to 0 eV": 0.12, "0 to 0.3 eV": 0.16, "0 to 1.5 eV": 0.34}, "shares_at_the_fermi_level_percent": {"Ge 4p": 53, "Ca 3d": 16, "Mn 3d": 10, "Ge 4s": 8, "Zn 3d": 2, "the rest": 10}, "states_at_the_fermi_level_per_eV_per_atom_of_its_element": {"Ca 3d": 0.11, "Mn 3d": 0.14, "Zn 3d": 0.008, "Ge 4s": 0.027, "Ge 4p": 0.19}}, "ground_state": {"method": "r²SCAN", "program": "our DFT code", "energy_above_hull_meV_per_atom": 19, "magnetic_order": "antiferromagnetic"}, "notes_on_the_results": {"notes": ["Within 1.5 eV of the Fermi level the density of states, per eV and atom and averaged over about 0.1 eV, is highest (0.68) at +1.40 eV. Within 1.5 eV of the Fermi level it is lowest (0.098) at +0.40 eV."]}, "run_times": {"this_property": ["Our DFT code, r²SCAN single point with density of states, 2 runs (20 atoms, 6×6×6 k-mesh, 12×12×12 k-mesh for the density of states, spin-polarised): 3.6 to 4.5 min each on 16 vCPUs (AMD EPYC).", "Of these, the runs added for the analysis of the shells (methods run: r²SCAN) used 73 vCPU-minutes.", "Of these, the runs added for the analysis of the Fermi level (methods run: r²SCAN) used 58 vCPU-minutes.", "A calculation may also rest on runs that weren't added for it."]}}